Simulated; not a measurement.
{"formula": "Mg3CdTe4", "space_group": "P-43m", "property": "a dopant's or impurity's charge states, levels and formation energy", "of": {"defect": "Zr on Cd's site"}, "series": ["Guests on Cd's site in Mg3CdTe4 (P-43m)", "Zr on Cd's site in different crystals"], "results": {"r²SCAN+rVV10": {"method": {"name": "r²SCAN+rVV10 supercell at one k-point, searched from several starting structures in PBEsol, corrected for its size, and set against HSE06's band edges, with the energies of the states that are stable or nearly so from a larger supercell of 96 atoms", "program": "VASP 6.6.1 for the supercells and the alignment of the band edges, and our DFT code for the host's permittivities, gap in HSE06 and competing phases, with our own scripts for the search, the relaxations and the size correction", "known_error": "As it's run here, against 33 measured levels of 4d and 5d metals on a site (21 in Si or Ge), this method was 0.18 eV off on average, or 14% of the gap (35% at worst), and mostly too high, where guessing mid-gap is 26% off. Any that it didn't find in the gap (5) count as at its edge. That passed our mark. The tests of the method as it's run here weren't blind: the calculation, and our rules for which values count, were refined after results on those cases had been seen, though nothing was fitted to them. Formation energies were checked only for 8 interstitial 3d metals in Si, and were 0.43 eV (16%) from measured ones on average, and mostly too low.", "formation_energies": "They are VASP's, all lowered by 0.01 eV, which is our DFT code's difference from it on single points at a charge of +1, each with its own elements. That is because VASP's PAW files here are lighter."}, "values": {"host_band_gap_in_HSE06_eV": 2.75, "stable_charges": [2, 1, 0], "transition_levels": [{"charges": "+2/+1", "above_valence_band_eV": 1.11, "below_conduction_band_eV": 1.64}, {"charges": "+1/0", "above_valence_band_eV": 1.95, "below_conduction_band_eV": 0.8}], "formation_energy_with_fermi_level_at_valence_band_top_eV": {"+2": -0.81, "+1": 0.3, "0": 2.25, "-1": 5.55, "-2": 8.61}, "formation_energy_with_fermi_level_in_mid_gap_eV": 1.68, "growth_for_these_energies": {"favours_the_defect": "most", "chemical_potentials_from_elements_at_0_K_eV": {"Zr": -1.17, "Cd": 0.0}, "in_equilibrium_with": ["elemental Cd", "solid CdTe from the Materials Project", "solid Zr₅Te₈ (structure by analogy)"]}, "unpaired_electrons": {"+2": 0, "+1": 1, "0": 2}, "capture_of_a_carrier": {"charge_before": 2, "captures": "electron", "zero_phonon_line_eV": 1.64, "relaxation_energy_eV": 0.26, "mean_phonon_energy_meV": 26, "huang_rhys_factor": 10.0, "classical_barrier_to_nonradiative_capture_eV": 1.86, "emission_peak_if_radiative_eV": 1.38, "emission_width_at_300_K_eV": 0.28}, "further_charges_may_be_stable": true}, "bader_charges": {"method": "Bader's partition of r²SCAN+rVV10's density in our DFT code, on VASP's structures and spins, in units of e. They are usually much smaller than formal charges.", "by_the_cell's_charge": {"+2": {"guest": 1.82, "atom_that_it_replaces": 0.62, "nearest_neighbours": [{"element": "Te", "count": 4, "mean_charge": -1.3, "in_the_perfect_crystal": -1.36}]}, "+1": {"guest": 1.59, "atom_that_it_replaces": 0.62, "nearest_neighbours": [{"element": "Te", "count": 4, "mean_charge": -1.41, "in_the_perfect_crystal": -1.36}]}, "0": {"guest": 1.28, "atom_that_it_replaces": 0.62, "nearest_neighbours": [{"element": "Te", "count": 4, "mean_charge": -1.51, "in_the_perfect_crystal": -1.36}]}}}, "second_code": {"method": "Our DFT code repeated the stable states in r²SCAN+rVV10 as single points on VASP's structures and spins, with its own PAW files and its own energies of the elements. It then searched each for a lower electronic state, with the spin free and the atoms held. The structures, the band edges, any change in a larger supercell and any hydrogen-like estimate are taken from the first calculation, so those aren't checked.", "levels_above_valence_band": {"(+2/+1)": {"VASP_eV": 1.11, "dft_eV": 1.12, "difference_as_percent_of_the_gap": 0.2}, "(+1/0)": {"VASP_eV": 1.95, "dft_eV": 1.96, "difference_as_percent_of_the_gap": 0.3}}, "formation_energy_from_the_elements_in_mid_gap": {"VASP_eV": 0.52, "dft_eV": 0.51, "difference_as_percent": -1.9}, "search_by_charge": {"+2": "It found no state more than 0.05 eV lower.", "+1": "It found no state more than 0.05 eV lower.", "0": "It found no state more than 0.05 eV lower."}}, "g0w0": {"method": "Our DFT code ran G₀W₀ from r²SCAN, without spin–orbit coupling, on the host's own cell, with a k-mesh of 3×3×3, and on the defect's closed shells, with the supercell's 48 sites and one k-point. A closed shell's quasiparticle gives the level with the atoms held, and our own code corrects that for the cell's size, taking its charge as a point. VASP's energy of the relaxation that follows is added where an electron leaves, and subtracted where one arrives. A level that takes several electrons at once is the mean of its steps. These levels weren't converged in the cell's size or checked against measurements, and a d or f level can depend strongly on the functional from which G₀W₀ starts.", "host's_gap_eV": 3.29, "levels": {"(+2/+1)": {"r²SCAN+rVV10's_level_as_percent_of_HSE06's_gap": 40, "G₀W₀'s_level_above_its_valence_band_eV": 1.49, "as_percent_of_its_gap": 45, "steps": [{"from_charge": 2, "to_charge": 1, "G₀W₀'s_level_with_the_atoms_held_eV": 1.73, "r²SCAN+rVV10's_relaxation_energy_eV": 0.26, "change_in_a_larger_supercell_eV": 0.02}]}}}}, "HSE06": {"method": {"name": "HSE06 supercell at one k-point, with the atoms relaxed from where r²SCAN+rVV10 left them after a search in PBEsol, and corrected for its size, with r²SCAN+rVV10's changes of energy in a larger supercell of 96 atoms", "program": "Our DFT code, after the semilocal runs in VASP 6.6.1, with our own scripts for the search, the relaxations and the size correction", "known_error": "As it's run here, against 33 measured levels of 4d and 5d metals on a site (21 in Si or Ge), this method was 0.12 eV off on average, or 10% of the gap (32% at worst), and mostly too high, where guessing mid-gap is 26% off. Any that it didn't find in the gap (6) count as at its edge. That passed our mark. The tests of the method as it's run here weren't blind: the calculation, and our rules for which values count, were refined after results on those cases had been seen, though nothing was fitted to them."}, "values": {"host_band_gap_eV": 2.75, "stable_charges": [2, 1, 0], "transition_levels": [{"charges": "+2/+1", "above_valence_band_eV": 0.99, "below_conduction_band_eV": 1.76}, {"charges": "+1/0", "above_valence_band_eV": 1.93, "below_conduction_band_eV": 0.82}], "further_charges_may_be_stable": true}}, "DD-RSH-CAM": {"method": {"name": "DD-RSH-CAM supercell at one k-point, with the atoms relaxed from where r²SCAN+rVV10 left them after a search in PBEsol, and corrected for its size, with r²SCAN+rVV10's changes of energy in a larger supercell of 96 atoms", "program": "Our DFT code, after the semilocal runs in VASP 6.6.1, with our own scripts for the search, the relaxations and the size correction", "known_error": "As it's run here, against 31 measured levels of 4d and 5d metals on a site (21 in Si or Ge), this method was 0.17 eV off on average, or 13% of the gap (32% at worst), and mostly too high, where guessing mid-gap is 25% off. Any that it didn't find in the gap (6) count as at its edge. That passed our mark. It gave no value for 2 more. The tests of the method as it's run here weren't blind: the calculation, and our rules for which values count, were refined after results on those cases had been seen, though nothing was fitted to them."}, "values": {"host_band_gap_eV": 3.36, "stable_charges": [2, 1, 0], "transition_levels": [{"charges": "+2/+1", "above_valence_band_eV": 1.2, "below_conduction_band_eV": 2.15}, {"charges": "+1/0", "above_valence_band_eV": 2.18, "below_conduction_band_eV": 1.18}], "capture_of_a_carrier": {"charge_before": 2, "captures": "electron", "zero_phonon_line_eV": 2.15, "relaxation_energy_eV": 0.3, "mean_phonon_energy_meV": 26, "huang_rhys_factor": 11.4, "classical_barrier_to_nonradiative_capture_eV": 2.9, "emission_peak_if_radiative_eV": 1.85, "emission_width_at_300_K_eV": 0.3}, "further_charges_may_be_stable": true}}}, "formation_energy_from_the_elements_in_mid_gap": {"about": "The guest comes from its element at 0 K, and any atom that it replaces returns to its own, so no compound limits their chemical potentials. The Fermi level is in the middle of HSE06's gap, and each method has its own lowest charge there. The elements have r²SCAN's structures and magnetic orders in each method, but for weak moments and moves worth under 0.05 eV, and any change that r²SCAN found in a larger supercell is added in each. Unless it's noted otherwise, the r²SCAN and rev-vdW-DF2 values are VASP's, shifted by our DFT code's difference from it on single points in r²SCAN. The HSE06 value comes from the same code and supercells as its levels, with no dispersion forces. The rev-vdW-DF2 value comes from single points in VASP on r²SCAN's structures and spins, at each charge within 0.5 eV of the lowest in r²SCAN. HSE06's and rev-vdW-DF2's formation energies haven't been checked against measurements. HSE06's value rests on elemental Zr, and a hybrid is poorly suited to a metal with partly filled d bands.", "r²SCAN+rVV10": {"program": "VASP, shifted towards our DFT code", "charge": 1, "energy_eV": 0.51}, "HSE06": {"program": "our DFT code", "charge": 1, "energy_eV": 0.54, "by_charge_with_fermi_level_at_valence_band_top_eV": {"+2": -1.83, "+1": -0.84, "0": 1.1}}, "rev-vdW-DF2": {"program": "VASP, shifted towards our DFT code", "charge": 1, "energy_eV": 0.78}, "agreement": {"on_the_sign": "they agree", "spread_eV": 0.27, "spread_as_percent_of_the_mean_size": 44}}, "explaining_quantities": {"about": "These are for the first supercell, and the charges that came out stable, except those whose energy is only an estimate. Each functional relaxes from the last one's structure, and stops once it's predicted to gain under 8 meV more (16 in r²SCAN, after its first step), so distances may be a few hundredths of an Å off its own minimum, or still the last one's. One k-point can split bonds that should be equal, by as much as 6% for a soft centre in a narrow gap, and so a splitting of that size doesn't show a real distortion. A guest's move off its site may be false too. Orbitals are Kohn–Sham ones at the supercell's one k-point, which misses the band edges, and count from that functional's own valence-band top with no correction for the cell's charge, so they aren't transition levels. The nearest atoms needn't all be bonded.", "host_band_edges_on_r²SCAN+rVV10's_structure_with_the_mean_potentials_aligned": {"r²SCAN+rVV10": {"valence_band_top_eV": 0.0, "conduction_band_bottom_eV": 2.4}, "HSE06": {"valence_band_top_eV": -0.29, "conduction_band_bottom_eV": 2.46}}, "host_static_permittivity_in_r²SCAN_principal_values": [7.9, 7.9, 7.9], "r²SCAN+rVV10": {"moments_and_shares": "within VASP's atomic spheres", "nearest_atoms_of_the_replaced_atom_Å": {"Te": [2.83, 2.83, 2.83, 2.83]}, "by_charge": {"+2": {"no_atom_moved_in_this_functional": true, "nearest_atoms_Å": {"Te": [2.77, 2.77, 2.77, 2.78]}, "guest_off_its_site_Å": 0.02, "largest_move_of_a_host_atom_Å": 0.11, "the_cell's_moment_μB": 0, "highest_filled_orbital": {"eV": -0.39, "percent_on_the_guest": 0}, "lowest_empty_orbital": {"eV": 1.43, "percent_on_the_guest": 84}}, "+1": {"no_atom_moved_in_this_functional": true, "nearest_atoms_Å": {"Te": [2.82, 2.82, 2.83, 2.83]}, "guest_off_its_site_Å": 0.01, "largest_move_of_a_host_atom_Å": 0.07, "the_cell's_moment_μB": 1, "moment_on_the_guest_μB": 0.68, "highest_filled_orbital": {"eV": 1.27, "percent_on_the_guest": 84}, "lowest_empty_orbital": {"eV": 1.84, "percent_on_the_guest": 85}}, "0": {"nearest_atoms_Å": {"Te": [2.9, 2.9, 2.9, 2.9]}, "guest_off_its_site_Å": 0.0, "largest_move_of_a_host_atom_Å": 0.07, "the_cell's_moment_μB": 2, "moment_on_the_guest_μB": 1.22, "highest_filled_orbital": {"eV": 1.92, "percent_on_the_guest": 87}, "lowest_empty_orbital": {"eV": 2.95, "percent_on_the_guest": 56}}}}, "HSE06": {"moments_and_shares": "Hirshfeld's and Voronoi's, in our DFT code", "nearest_atoms_of_the_replaced_atom_Å": {"Te": [2.83, 2.83, 2.83, 2.83]}, "by_charge": {"+2": {"nearest_atoms_Å": {"Te": [2.75, 2.75, 2.75, 2.76]}, "guest_off_its_site_Å": 0.01, "largest_move_of_a_host_atom_Å": 0.11, "the_cell's_moment_μB": 0, "highest_filled_orbital": {"eV": -0.41, "percent_on_the_guest": 0}, "lowest_empty_orbital": {"eV": 1.96, "percent_on_the_guest": 64}}, "+1": {"no_atom_moved_in_this_functional": true, "nearest_atoms_Å": {"Te": [2.82, 2.82, 2.83, 2.83]}, "guest_off_its_site_Å": 0.01, "largest_move_of_a_host_atom_Å": 0.07, "the_cell's_moment_μB": 1, "moment_on_the_guest_μB": 0.81, "highest_filled_orbital": {"eV": 1.06, "percent_on_the_guest": 66}, "lowest_empty_orbital": {"eV": 2.44, "percent_on_the_guest": 66}}, "0": {"nearest_atoms_Å": {"Te": [2.87, 2.87, 2.88, 2.88]}, "guest_off_its_site_Å": 0.0, "largest_move_of_a_host_atom_Å": 0.04, "the_cell's_moment_μB": 2, "moment_on_the_guest_μB": 1.53, "highest_filled_orbital": {"eV": 1.87, "percent_on_the_guest": 70}, "lowest_empty_orbital": {"eV": 3.45, "percent_on_the_guest": 29}}}}, "DD-RSH-CAM": {"moments_and_shares": "Hirshfeld's and Voronoi's, in our DFT code", "nearest_atoms_of_the_replaced_atom_Å": {"Te": [2.84, 2.84, 2.84, 2.84]}, "by_charge": {"+2": {"nearest_atoms_Å": {"Te": [2.76, 2.76, 2.76, 2.76]}, "guest_off_its_site_Å": 0.01, "largest_move_of_a_host_atom_Å": 0.11, "the_cell's_moment_μB": 0, "highest_filled_orbital": {"eV": -0.42, "percent_on_the_guest": 0}, "lowest_empty_orbital": {"eV": 2.54, "percent_on_the_guest": 63}}, "+1": {"no_atom_moved_in_this_functional": true, "nearest_atoms_Å": {"Te": [2.83, 2.83, 2.83, 2.83]}, "guest_off_its_site_Å": 0.01, "largest_move_of_a_host_atom_Å": 0.07, "the_cell's_moment_μB": 1, "moment_on_the_guest_μB": 0.82, "highest_filled_orbital": {"eV": 0.86, "percent_on_the_guest": 64}, "lowest_empty_orbital": {"eV": 3.03, "percent_on_the_guest": 65}}, "0": {"nearest_atoms_Å": {"Te": [2.88, 2.88, 2.88, 2.88]}, "guest_off_its_site_Å": 0.0, "largest_move_of_a_host_atom_Å": 0.04, "the_cell's_moment_μB": 2, "moment_on_the_guest_μB": 1.55, "highest_filled_orbital": {"eV": 1.72, "percent_on_the_guest": 70}, "lowest_empty_orbital": {"eV": 4.06, "percent_on_the_guest": 28}}}}}, "structure": {"host": {"relaxed_in": "r²SCAN+rVV10", "relaxed_by": "our DFT code", "cell": {"a": 6.458}, "sites": [["Mg", "3c", 0, 0.5, 0.5], ["Cd", "1a", 0, 0, 0], ["Te", "4e", 0.2529, 0.2529, 0.2529]], "starting_structure": "an ordered model of a disordered alloy, made by putting other elements into a structure from the Materials Project or the Crystallography Open Database and relaxing it with the learned potential PET-OMat"}, "defect_in_r²SCAN+rVV10": {"supercell_vectors_Å": [[6.458, -6.458, 6.458], [6.458, -6.458, -6.458], [6.458, 12.917, 0.0]], "the_16_nearest_atoms_from_the_guest_by_charge_Å": {"+2": [["Te", -1.59, 1.59, -1.61], ["Te", -1.59, -1.62, 1.59], ["Te", 1.61, 1.6, 1.6], ["Te", 1.59, -1.61, -1.6], ["Mg", -3.27, 3.27, 0.05], ["Mg", 3.28, 0.06, -3.27], ["Mg", -3.27, -0.09, -3.28], ["Mg", -3.28, 0.03, 3.27], ["Mg", 0.09, 3.28, -3.28], ["Mg", -0.04, 3.29, 3.28], ["Mg", 3.3, 3.27, -0.07], ["Mg", -0.08, -3.3, -3.28], ["Mg", 0.06, -3.31, 3.27], ["Mg", 3.31, -0.06, 3.28], ["Mg", 3.29, -3.29, 0.05], ["Mg", -3.29, -3.3, -0.07]], "+1": [["Te", 1.63, 1.61, 1.65], ["Te", -1.62, -1.62, 1.65], ["Te", -1.62, 1.61, -1.66], ["Te", 1.62, -1.62, -1.66], ["Mg", -3.25, 3.25, 0.02], ["Mg", 3.26, 3.25, -0.03], ["Mg", 3.26, -3.26, 0.02], ["Mg", -3.25, -3.26, -0.03], ["Mg", 0.05, 3.26, -3.26], ["Mg", -0.02, 3.27, 3.26], ["Mg", 3.27, 0.04, -3.26], ["Mg", -3.26, -0.05, -3.26], ["Mg", -3.27, 0.02, 3.26], ["Mg", -0.04, -3.28, -3.26], ["Mg", 0.03, -3.28, 3.25], ["Mg", 3.28, -0.03, 3.26]], "0": [["Te", 1.67, -1.68, -1.67], ["Te", 1.68, 1.67, 1.67], ["Te", -1.68, -1.67, 1.67], ["Te", -1.68, 1.68, -1.67], ["Mg", 3.25, 0.0, -3.24], ["Mg", -3.25, 0.0, -3.24], ["Mg", 0.0, 3.25, -3.24], ["Mg", -0.01, -3.25, -3.24], ["Mg", -0.01, -3.25, 3.25], ["Mg", 0.01, 3.25, 3.25], ["Mg", 3.25, 3.25, 0.0], ["Mg", 3.25, -3.25, 0.0], ["Mg", 3.25, 0.0, 3.25], ["Mg", -3.25, 0.0, 3.25], ["Mg", -3.26, 3.25, 0.0], ["Mg", -3.25, -3.25, 0.0]]}}}, "notes": {"on all the methods": ["Charges from +2 to −3 were calculated, in a supercell of 48 atoms whose images lie 11.2 Å apart. There, at one mean-value k-point, away from Γ, VASP relaxed 49 defect structures with PBEsol, and then, with r²SCAN+rVV10, the best at each charge that the defect held. A relaxation stops, often at its first step in the second functional, once it is predicted to gain under 4 meV more in the first or 8 meV in the second (16 after its first step), and that gain is counted. One that runs out of steps may have up to 50 meV left. The size correction (after Kumagai and Oba) uses a static permittivity of 7.9. Of the structures in PBEsol, 12 began from random distortions, at charges of +2, +1 and 0. Where PBEsol left other forms near the best there, the lowest few were relaxed in r²SCAN+rVV10 too. Last, seven in PBEsol began from the best structure of a nearby charge. That stage found no clearly lower state that is counted.", "The search was cut short on the side of more negative charges, so one that isn't counted may be stable near the conduction band.", "Only the nearest neighbours are listed, so longer bonds may be left out.", "Every value leaves out spin–orbit coupling, which in r²SCAN+rVV10 narrows the host's gap by 0.26 eV (11%).", "The host was relaxed with its symmetry kept. On a coarser k-mesh that both codes took, VASP's gap with the supercell's PAW files differs from our DFT code's in HSE06 by −0.081 eV (−3.0%), and in DD-RSH-CAM by −0.085 eV (−2.5%). The conduction-band bottom is set by our DFT code's gap, so depths below it from VASP's cells would change by as much against VASP's own.", "DD-RSH-CAM's share of exact exchange comes from the electronic permittivity in r²SCAN, and wasn't made self-consistent. Fitted to the screening in the random-phase approximation on r²SCAN's bands, its inverse range is 1.11 Å⁻¹.", "The search can still miss a lower structure. In 91 settled defects of a random sample, twelve further random starting structures at each charge that they held lowered the least energy at some Fermi level by over 0.1 eV in 11, in r²SCAN's first supercell. The median of those falls was 0.4 eV (17% of the gap), and the largest 1.9 eV. Counting unstable charges too, 27 of 424 states fell by over 0.1 eV. This record's values include no such further random structures.", "To scale any error here, 0.1 eV is 3.6% of this crystal's gap in HSE06. The tests and other runs of ours that the methods' notes cite mostly used earlier builds of the programs."], "on r²SCAN+rVV10": ["Aligned by the mean electrostatic potential, HSE06's valence-band top lies 0.29 eV below r²SCAN+rVV10's, and its conduction-band bottom 0.06 eV above r²SCAN+rVV10's, whose gap is 2.40 eV with the supercell's settings. Unless it is said below, a deep level stays put while those edges move, so its depth changes by that edge's shift.", "With r²SCAN+rVV10, VASP also relaxed the states that are stable or nearly so in a larger supercell, of 96 atoms whose images lie 15.8 Å apart, and corrected them likewise. That changed their energies by −0.04 eV at +2, −0.02 eV at +1 and −0.01 eV at 0. The results include those changes, while the structures and the relaxation that follows a capture are the first cell's. Any other charge takes the change of the nearest one that was repeated. Counting from the valence-band top, the first cell alone gave (+2/+1) at 1.09 eV; (+1/0) at 1.94 eV.", "At a charge of +2, it has 4 Te at 2.77 Å, where Cd had 4 Te at 2.83 Å. At a charge of +1, with one unpaired electron and 92% of the atoms' spin on one Zr, it has 4 Te at 2.82 Å, where Cd had 4 Te at 2.83 Å. At a charge of 0, with two unpaired electrons and 91% of the atoms' spin on one Zr, it has 4 Te at 2.90 Å, where Cd had 4 Te at 2.83 Å.", "These energies put the crystal 1 meV per atom above its competing phases of other formulas, which is within the functional's error, so it is taken as level with them, which narrows the chemical potentials' range or fixes them.", "At a charge of +2 the defect can capture an electron from the conduction-band bottom, which frees 1.64 eV. The atoms then move, by 1.8 amu^½ Å in mass-weighted distance, and give 0.26 eV to phonons, so the emission peaks at 1.38 eV. Of that relaxation, 0.09 eV is the correction for the cell's size, mostly for the ions' polarisation beyond it. The motion and its forces are only those within the cell. By the forces that set off that motion, the phonons' mean energy is 26 meV, and so the Huang–Rhys factor is 10. That makes the band 0.19 eV wide at half its height in the cold, and 0.28 eV at 300 K. The two states' parabolas cross 1.9 eV up, which is the classical barrier to capture without light. Any error in HSE06's gap passes into these energies. Stiff modes rule the phonons' mean energy, so the Huang–Rhys factor is a lower bound. This isn't the light of a transition within Zr's own d or f shells, which wasn't calculated. In our tests of an earlier version of this method in GaN, emission peaks were 0.15 to 0.9 eV too low, or 4 to 26% of its gap.", "Where Zr has a partly filled d or f shell, its levels are less sure, since r²SCAN misplaces such a shell.", "With the Fermi level less than 0.41 eV above the valence-band top its energy is below zero, so it would form until it had pushed the Fermi level back.", "HSE06 often makes so wide a gap too narrow, by a few tenths of an eV or, in the widest, by over 2 eV, so levels may lie further from one edge or both than is given, and one just inside the true gap may be missed. The edges' error also passes into the formation energies of charged states, and of those with a shallow or localised carrier.", "The chemical potentials rest on energies at 0 K in r²SCAN+rVV10, by our DFT code, of the elements, the host and any competing phases, each relaxed within its symmetry and searched for lower magnetic states in small cells. Those phases were picked from lists of known and predicted crystals by earlier calculations and learned potentials' estimates, so one may have been missed. Unmeasured cells that seem to be only the host with a little of the guest weren't counted.", "The potentials depend on a compound of which our lists have no measured structure. If it isn't really so stable, the defect would usually cost less."], "on HSE06": ["Our DFT code then relaxed the perfect cell and five of the defect's structures in HSE06, on the same lattice but without dispersion forces. The perfect cell's atoms hardly moved. The valence-band top and the gap of 2.75 eV are HSE06's by our DFT code for the crystal's own cell, whose atoms were relaxed likewise, but on a k-mesh and with its symmetry kept. That hardly changed the gap.", "At each structure's end our DFT code searched for a lower electronic state, with the net spin free. The atoms were held in that search, so it can miss a state that is lower only once they have moved. For the states that count it found none more than 0.03 eV lower.", "With r²SCAN+rVV10, VASP also relaxed the states that are stable or nearly so in a larger supercell, of 96 atoms whose images lie 15.8 Å apart, and corrected them likewise. That changed their energies by −0.04 eV at +2, −0.02 eV at +1 and −0.01 eV at 0. HSE06 wasn't run in that cell, and its energies at those charges are given the same changes. Any other charge takes the change of the nearest one that was repeated.", "No negative state was found to be stable in the gap.", "Counting from the valence-band top, the study from r²SCAN+rVV10's energies, in the same gap, has (+2/+1) at 1.11 eV; (+1/0) at 1.95 eV.", "At a charge of +2, it has 4 Te at 2.75 Å, where Cd had 4 Te at 2.83 Å. At a charge of +1, with one unpaired electron and 81% of the atoms' spin on one Zr, it has 4 Te at 2.82 Å, where Cd had 4 Te at 2.83 Å. At a charge of 0, with two unpaired electrons and 76% of the atoms' spin on one Zr, it has 4 Te at 2.88 Å, where Cd had 4 Te at 2.83 Å.", "The defect's own relaxation in HSE06 gained 0.00 eV at +2, 0.00 eV at +1, 0.00 eV at 0, 0.01 eV at −1 and 0.01 eV at −2.", "Of that relaxation, 0.08 eV is the correction for the cell's size, mostly for the ions' polarisation beyond it. The motion and its forces are only those within the cell. By the forces that set off that motion, the phonons' mean energy is 25 meV, and so the Huang–Rhys factor is 12. That makes the band 0.21 eV wide at half its height in the cold, and 0.31 eV at 300 K. The two states' parabolas cross 1.8 eV up, which is the classical barrier to capture without light. Any error in HSE06's gap passes into these energies. Stiff modes rule the phonons' mean energy, so the Huang–Rhys factor is a lower bound. This isn't the light of a transition within Zr's own d or f shells, which wasn't calculated. This hybrid's light, as it's calculated here, wasn't checked against measurement.", "Where Zr has a partly filled d or f shell, its levels are less sure, since its starting structures and spins come from semilocal functionals, and a hybrid too can misplace such a shell.", "HSE06 often makes so wide a gap too narrow, by a few tenths of an eV or, in the widest, by over 2 eV, so levels may lie further from one edge or both than is given, and one just inside the true gap may be missed."], "on DD-RSH-CAM": ["Our DFT code then relaxed the perfect cell and six of the defect's structures in DD-RSH-CAM, on the same lattice but without dispersion forces. The perfect cell's atoms moved by up to 0.01 Å, which gained 0.00 eV, and the defect's structures were given the same moves beforehand. The valence-band top and the gap of 3.36 eV are DD-RSH-CAM's by our DFT code for the crystal's own cell, whose atoms were relaxed likewise, but on a k-mesh and with its symmetry kept. That narrowed the gap by 0.01 eV. DD-RSH-CAM's share of exact exchange falls from 100% at short range to 18% at long range, which is the inverse of the crystal's electronic permittivity, and is half way between at 0.4 Å.", "At each structure's end our DFT code searched for a lower electronic state, with the net spin free. The atoms were held in that search, so it can miss a state that is lower only once they have moved. For the states that count it found none more than 0.03 eV lower.", "With r²SCAN+rVV10, VASP also relaxed the states that are stable or nearly so in a larger supercell, of 96 atoms whose images lie 15.8 Å apart, and corrected them likewise. That changed their energies by −0.04 eV at +2, −0.02 eV at +1 and −0.01 eV at 0. DD-RSH-CAM wasn't run in that cell, and its energies at those charges are given the same changes. Any other charge takes the change of the nearest one that was repeated.", "As the Fermi level rises through the gap, the defect's charge goes from +2 to +1, then 0. (+2/+1) lies 1.20 eV above the valence-band top and 2.15 eV below the conduction-band bottom. (+1/0) lies 2.18 eV above the valence-band top and 1.18 eV below the conduction-band bottom. No negative state was found to be stable in the gap (though the crossing (0/−1) lies only 0.38 eV inside the conduction band).", "Counting from the valence-band top, the study from r²SCAN+rVV10's energies, in HSE06's gap of 2.8 eV, has (+2/+1) at 1.11 eV; (+1/0) at 1.95 eV. That puts (+2/+1) 1.64 eV and (+1/0) 0.80 eV below HSE06's conduction-band bottom.", "At a charge of +2, it has 4 Te at 2.76 Å, where Cd had 4 Te at 2.84 Å. At a charge of +1, with one unpaired electron and 82% of the atoms' spin on one Zr, it has 4 Te at 2.83 Å, where Cd had 4 Te at 2.84 Å. At a charge of 0, with two unpaired electrons and 78% of the atoms' spin on one Zr, it has 4 Te at 2.88 Å, where Cd had 4 Te at 2.84 Å.", "The defect's own relaxation in DD-RSH-CAM gained 0.01 eV at +2, 0.00 eV at +1, 0.00 eV at 0, 0.02 eV at −1 and 0.01 eV at −2.", "At a charge of +2 the defect can capture an electron from the conduction-band bottom, which frees 2.15 eV. The atoms then move, by 2.1 amu^½ Å in mass-weighted distance, and give 0.30 eV to phonons, so the emission peaks at 1.85 eV. Of that relaxation, 0.08 eV is the correction for the cell's size, mostly for the ions' polarisation beyond it. The motion and its forces are only those within the cell. By the forces that set off that motion, the phonons' mean energy is 26 meV, and so the Huang–Rhys factor is 11. That makes the band 0.21 eV wide at half its height in the cold, and 0.30 eV at 300 K. The two states' parabolas cross 2.9 eV up, which is the classical barrier to capture without light. Any error in DD-RSH-CAM's gap passes into these energies. Stiff modes rule the phonons' mean energy, so the Huang–Rhys factor is a lower bound. This isn't the light of a transition within Zr's own d or f shells, which wasn't calculated. This hybrid's light, as it's calculated here, wasn't checked against measurement.", "Where Zr has a partly filled d or f shell, its levels are less sure, since its starting structures and spins come from semilocal functionals, and a hybrid too can misplace such a shell."]}, "run_times": ["HSE06 single point, with a search for lower states, in our DFT code, 2 runs (48 atoms): 160 to 550 s each on 8 vCPUs (AMD EPYC).", "HSE06 relaxation, with a search for lower states, in our DFT code, 6 runs (48 atoms): 78 to 1,024 s each on 8 vCPUs (AMD EPYC, Intel Xeon).", "HSE06 band edges of the host in our DFT code (8 atoms): 6 s on 16 vCPUs (AMD EPYC).", "HSE06 relaxation of the host's own cell in our DFT code (8 atoms): 12 s on 8 vCPUs (Intel Xeon).", "HSE06 band edges of the host in our DFT code (8 atoms): 13 s on 8 vCPUs (Intel Xeon).", "DD-RSH-CAM single point, with a search for lower states, in our DFT code, 2 runs (48 atoms): 216 to 3,354 s each on 8 vCPUs (AMD EPYC, Intel Xeon).", "DD-RSH-CAM relaxation, with a search for lower states, in our DFT code, 7 runs (48 atoms): 153 to 1,387 s each on 8 vCPUs (AMD EPYC, Intel Xeon).", "DD-RSH-CAM band edges of the host in our DFT code (8 atoms): 9 s on 16 vCPUs (AMD EPYC).", "DD-RSH-CAM relaxation of the host's own cell in our DFT code (8 atoms): 51 s on 8 vCPUs (Intel Xeon).", "DD-RSH-CAM band edges of the host in our DFT code (8 atoms): 52 s on 8 vCPUs (Intel Xeon).", "HSE06 single point of a reference in our DFT code, 2 runs (2 atoms): 17 to 18 s each on 8 vCPUs (AMD EPYC).", "r²SCAN+rVV10 single point, with a search for lower states, in our DFT code, 4 runs (48 atoms): 45 to 306 s each on 8 vCPUs (AMD EPYC, Intel Xeon).", "r²SCAN+rVV10 single point of a reference in our DFT code, 2 runs (2 atoms): 4 to 17 s each on 8 vCPUs (AMD EPYC, Intel Xeon).", "G₀W₀ of the host in our DFT code (8 atoms): 9 s on 16 vCPUs (AMD EPYC).", "G₀W₀ of a doped supercell in our DFT code (48 atoms): 69 s on 16 vCPUs (AMD EPYC)."]}